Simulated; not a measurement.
{"formula": "Na2Hg2IrO6", "space_group": "C2/m", "property": "electric field gradients and quadrupole couplings", "method": {"name": "r²SCAN", "program": "dft", "known_error": "These runs use the DFT code's usual PAW data, as the ground state did."}, "notes": ["The gradients are for atoms at rest. Vzz is the tensor's principal value of largest size. A coupling is the size of eQVzz/h, for the isotope's tabulated quadrupole moment Q (Stone, IAEA, INDC(NDS)-0833, 2021). A site's number counts its element's sites in the structure's order.", "Spin–orbit coupling is left out, which can move the gradients at and beside Hg and Ir. In our tests it moved some heavy elements' by next to nothing, and Bi's in Bi₂Se₃ by over half.", "We haven't compared a gradient at Hg with measurement, so the known error doesn't cover it.", "The gradients are those of the magnetic state, whose order, uneven filling of the orbitals or slight distortion can give a site a gradient or an asymmetry that the structure's symmetry forbids. Where it makes a site's atoms differ, the largest is given. An NQR line leaves out the hyperfine field of that order, which would split it.", "The gradient at Ir depends on how its open d shell is filled, which spin–orbit coupling, left out here, can change. In our tests on four salts of Fe with nearly degenerate d orbitals, the splittings were mostly 1.6 to 3 times too large.", "The remaining notes are on the crystal's structure and ground state.", "With spin–orbit coupling a gap in r²SCAN is usually too narrow, so it needn't be nearer the real one than the gap without.", "The magnetic orders were compared without spin–orbit coupling, which is strong on Ir, and can change which is lowest.", "r²SCAN can choose the wrong magnetic order, or give one to a crystal that really has none."], "caution": "Some of these results are doubtful; see the notes after them.", "structure": {"cell": {"a": 5.775, "b": 9.942, "c": 5.861, "beta": 92.13}, "sites": [["Na", "4g", 0, 0.3393, 0], ["Hg", "4h", 0, 0.1539, 0.5], ["Ir", "2a", 0, 0, 0], ["O", "4i", 0.2578, 0, 0.8179], ["O", "8j", 0.1435, 0.1439, 0.1918]], "relaxed_in": "r²SCAN", "starting_structure": "a calculated one from the Alexandria database"}, "values": {"sites": {"Na": {"Vzz_1e21_V_per_m2": 0.68, "asymmetry": 0.02, "isotope": "23Na", "quadrupole_coupling_size_MHz": 1.71, "highest_NQR_line_MHz": 0.854}, "Hg": {"Vzz_1e21_V_per_m2": -63.9, "asymmetry": 0.16, "Vzz_axis": "towards a neighbouring O", "isotope": "201Hg", "quadrupole_coupling_size_MHz": 598, "highest_NQR_line_MHz": 300}, "Ir": {"Vzz_1e21_V_per_m2": -47.8, "asymmetry": 0.1, "isotope": "191Ir", "quadrupole_coupling_size_MHz": 942, "highest_NQR_line_MHz": 472}, "O1": {"Vzz_1e21_V_per_m2": 1.9, "asymmetry": 0.79, "isotope": "17O", "quadrupole_coupling_size_MHz": 1.18, "highest_NQR_line_MHz": 0.322}, "O2": {"Vzz_1e21_V_per_m2": 11.1, "asymmetry": 0.84, "isotope": "17O", "quadrupole_coupling_size_MHz": 6.85, "highest_NQR_line_MHz": 1.86}}}, "ground_state": {"method": "r²SCAN", "program": "dft", "energy_above_hull_meV_per_atom": 26, "magnetic_order": "antiferromagnetic"}, "notes_on_the_results": {"notes": ["The gradient at Ir is less sure than the known error says.", "Where the asymmetry is near 1, Vzz's sign and axis say little.", "The remaining notes are on the crystal's structure and ground state.", "Without a U, the gap in r²SCAN of a compound with moments on an open d shell can be several times too narrow."]}, "run_times": {"this_property": ["r²SCAN single point with electric field gradients (22 atoms, 120 k-points, spin-polarised): 46 s on 16 vCPUs (Intel Xeon)."]}}